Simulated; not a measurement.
{"formula": "Ni3Sb2Se2", "space_group": "C2/m", "property": "Bader charges", "method": {"name": "r²SCAN, with Bader's analysis of the density", "program": "our DFT code", "known_error": "In our tests on over 100 crystals, our DFT code's and VASP's mean charges of an element differed by 0.01 e in the median, and by about 0.3 e at most, in perchlorates, where our DFT code's match a calculation with all the electrons."}, "notes": ["Sites are numbered by element in the order of the structure's list, and are given only where an element's atoms differ by 0.05 e or more.", "A Bader charge is not an oxidation state: in a salt it's usually smaller, and in an alloy it also counts how the atoms share the space.", "Our own script averages the atoms' charges, and gives any maximum of the density on a bond between two like atoms of a non-metal or metalloid to those atoms.", "Electrons between the atoms, as in an electride, count as an atom's unless the density has a maximum there.", "The values leave out spin–orbit coupling."], "values": {"mean_charges_e": {"Ni": 0.1, "Sb": 0.31, "Se": -0.45}, "charges_of_unlike_sites_e": {"Sb1": 0.33, "Sb2": 0.28}, "mean_basin_volumes_Å3": {"Ni": 12.3, "Sb": 23.2, "Se": 22.6}}, "structure": {"cell": {"a": 10.991, "b": 8.019, "c": 7.91, "beta": 132.59}, "sites": [["Ni", "4e", 0.25, 0.25, 0], ["Ni", "4g", 0, 0.2072, 0], ["Ni", "4i", 0.4739, 0, 0.6893], ["Sb", "4i", 0.2506, 0, 0.2353], ["Sb", "4i", 0.309, 0, 0.8326], ["Se", "8j", 0.0268, 0.2125, 0.3146]], "relaxed_in": "r²SCAN", "starting_structure": "a guess, made by putting other elements into another crystal's structure, and relaxing or resizing it with learned potentials"}, "ground_state": {"method": "r²SCAN", "program": "our DFT code", "energy_above_hull_meV_per_atom": 53, "magnetic_order": "none"}, "notes_on_the_results": {"notes": ["The remaining notes are on the crystal's structure and ground state.", "Another structure of this formula, one from Alexandria in space group C2/m too but with its atoms arranged differently, lies 7 meV per atom below the crystal."]}, "run_times": {"this_property": ["Our DFT code, r²SCAN single point with Bader charges (14 atoms, 360 k-points): 35 s on 16 vCPUs (Intel Xeon)."]}}